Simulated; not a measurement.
{"material": "amorphous SiO₂/largely crystalline HfO₂ with an oxide layer of 50% Be and 50% Ce", "family": "dipole layers between amorphous silica and largely crystalline hafnia", "design": {"dopant": "Be", "codopant": "Ce", "share": 50}, "added_cations_1e14_per_cm2": {"Be": 3.63, "Ce": 3.63}, "method": "Learned potentials made this structure. NEP89 quenched the two films, and PET-MAD relaxed them, and then, with every mass set to 25 u, melted the middle of the stack at 5000 K, held it at 3200 K for 4.5 ps, cooled it to 1400 K in 9 ps and then to 100 K, and relaxed it. r²SCAN at 500 eV (PAW, Γ point, dipole correction) then relaxed it for up to 12 steps, towards 0.12 eV/Å. Atoms tagged 0 stayed where the potentials put them, and those tagged 2 moved as one body. The undoped stacks' and crystalline oxides' values were calculated beforehand in the DFT code, with the same PAW files. A threshold shift is the vacuum step of a blank, which is the same stack with a layer of HfO₂, less this stack's.", "check_against_measurements": "This method missed its check: for six elements, differences between mean shifts were 0.32 V off, where 0.25 was allowed and predicting no change gives 0.44. That supports a large change's direction, and not its size. The other quantities are unchecked. No measured shift was compared for Be. No measured shift was compared for Ce.", "limits": "There is no silicon channel, gate metal or fixed charge, and the layer was put at the interface by hand. The potentials have no explicit long-range electrostatics. PET-MAD's energies favour large dipoles more than r²SCAN's do, so it probably exaggerates differences between layers. The slab's free faces can set its gap. The melt's height is fixed by an assumed volume for each oxide, which the added thickness mostly repeats.", "note": "This is one small glass. Its step scatters from glass to glass by 0.6 to 1.2 V, depending on the layer, so only the mean of many is a prediction. A state's shares are as the DFT code divides it among the atoms, and another division would give other shares.", "zero_of_the_shifts": "The blank only adds HfO₂ to HfO₂, which should shift nothing, yet its vacuum step lies 0.26 ± 0.05 V from that of the stack with no layer, for an unknown cause. So the zero of these shifts is unsure by about that much, and those from the blank were mostly more negative than the measured ones.", "threshold_shift_of_all_cells_V": {"mean": -0.338, "standard_error": 0.061, "cells": 125, "mean_from_the_stack_with_no_layer": -0.088}, "r2SCAN": {"vacuum_step_hafnia_less_silica_eV": -0.109, "slab_gap_eV": 0.559, "highest_filled_state_shares": {"O": 0.93, "Si": 0.0, "Hf": 0.06, "Ce": 0.0, "Be": 0.01}, "lowest_empty_state_shares": {"O": 0.04, "Si": 0.0, "Hf": 0.0, "Ce": 0.96, "Be": 0.0}, "threshold_shift_V": -1.157, "largest_force_left_eV_per_angstrom": 0.092, "dopants": {"Be": {"effective_coordination_number": 3.43, "oxygen_bond_angstrom": 1.594, "share_of_its_oxygens_on_Si": 0.21, "share_of_its_oxygens_on_Hf": 0.86}, "Ce": {"effective_coordination_number": 4.37, "oxygen_bond_angstrom": 2.2, "share_of_its_oxygens_on_Si": 0.69, "share_of_its_oxygens_on_Hf": 0.44}}, "Si_O_Si_bridges": 38, "oxygens_on_one_Si": 20, "O_O_bonds": 0}, "structure_from_the_learned_potentials": {"cell_angstrom": [10.5, 10.5, 28.0], "elements": "O O Si O O O O O O Si Si O Si Si Si O O O Si O O O Si O O O Si Si O O Si O O O Si O Si O O Si O O O O O Si O Si O Si Si O O Si Si Si O O O O O Si O O O O Si Si O O O O Hf O O Hf Hf O O Hf O O O Hf O O O O O O O O O Hf O O O Hf Hf O O Hf O Hf O O Hf O Hf O Hf O O O Hf O Hf Hf O O O O O Hf Hf O Hf Hf Hf Hf O O O O O O Hf O O O O Hf O O O O Ce O O Ce O O Be O O Be Be O Ce O O O Ce Be", "tags": "01111011100000101111101111100001011011100010001001100011011011101101010121122121111122211211222211222111122221212111122222112112111111221122222211111111111111111111", "positions_angstrom": [[4.499, 5.243, 7.858], [1.883, 2.141, 9.463], [8.472, 8.825, 14.147], [5.85, 7.452, 12.525], [3.672, 0.981, 13.868], [5.368, 9.921, 7.688], [6.744, 5.164, 11.661], [7.226, 7.324, 10.229], [9.658, 6.487, 10.702], [0.792, 3.009, 8.509], [7.914, 2.068, 6.234], [8.447, 5.785, 8.368], [2.76, 0.124, 5.494], [0.438, 2.083, 5.724], [8.628, 6.984, 9.503], [2.792, 8.955, 5.081], [0.889, 6.773, 12.593], [9.194, 8.477, 9.039], [10.08, 7.479, 11.986], [2.917, 5.21, 12.821], [0.723, 10.281, 9.325], [0.823, 3.657, 5.339], [2.092, 0.509, 9.842], [6.07, 0.922, 9.712], [8.903, 0.53, 10.189], [7.715, 2.817, 10.78], [10.426, 4.831, 15.012], [3.788, 9.513, 7.882], [1.086, 4.467, 7.79], [6.609, 2.054, 5.229], [2.963, 7.455, 5.911], [2.23, 0.435, 11.455], [4.731, 3.863, 5.604], [5.651, 2.806, 12.324], [4.284, 5.05, 9.471], [4.02, 1.155, 5.076], [0.393, 9.086, 16.089], [10.253, 8.975, 11.356], [5.068, 9.824, 11.981], [8.201, 5.135, 6.911], [9.337, 1.757, 5.481], [6.716, 5.608, 6.342], [10.068, 2.169, 11.863], [8.079, 3.522, 6.938], [2.84, 0.066, 7.113], [6.01, 0.874, 8.104], [5.352, 3.862, 9.879], [5.057, 2.26, 5.762], [9.622, 5.495, 6.14], [9.19, 2.146, 10.534], [6.341, 3.681, 11.147], [3.342, 8.028, 7.389], [1.396, 0.926, 5.034], [5.08, 5.308, 6.329], [2.384, 1.184, 12.858], [6.127, 6.607, 11.196], [7.493, 1.018, 7.425], [10.464, 4.215, 13.476], [1.607, 8.353, 15.332], [1.676, 6.366, 5.928], [2.775, 4.773, 9.983], [4.871, 8.642, 13.1], [9.946, 3.084, 9.416], [4.261, 6.503, 5.531], [3.325, 10.036, 9.375], [4.818, 6.379, 10.272], [0.707, 5.04, 6.278], [9.871, 9.681, 9.95], [0.707, 1.94, 7.306], [1.23, 0.803, 13.959], [5.08, 1.998, 7.375], [7.767, 2.095, 14.527], [9.158, 4.675, 21.427], [10.28, 8.287, 17.349], [5.584, 7.525, 19.446], [3.906, 2.088, 22.533], [7.406, 2.089, 22.535], [4.071, 0.086, 16.9], [5.655, 6.037, 22.908], [4.088, 0.919, 18.827], [5.594, 10.146, 19.302], [7.479, 8.896, 17.884], [0.324, 5.186, 17.565], [5.944, 9.172, 16.431], [0.402, 8.811, 21.151], [9.159, 3.232, 22.957], [3.906, 8.81, 21.148], [5.74, 4.964, 19.256], [9.002, 1.846, 18.62], [3.91, 6.089, 20.949], [1.493, 5.277, 15.34], [2.203, 0.108, 19.264], [7.4, 8.809, 21.15], [9.15, 9.923, 21.434], [7.404, 6.09, 20.949], [9.151, 0.789, 22.907], [2.234, 5.027, 19.271], [0.482, 6.632, 18.899], [5.654, 9.927, 21.437], [7.41, 3.56, 21.141], [2.155, 3.23, 22.951], [0.383, 0.825, 18.774], [5.913, 2.051, 18.846], [2.384, 6.836, 14.121], [8.923, 4.826, 19.321], [0.406, 6.091, 20.948], [5.658, 4.677, 21.426], [5.655, 0.792, 22.914], [0.403, 7.334, 22.537], [9.127, 7.43, 19.279], [3.904, 7.335, 22.537], [2.582, 2.719, 15.756], [9.15, 8.478, 22.962], [2.204, 7.613, 18.839], [9.277, 3.644, 17.786], [3.638, 2.788, 18.148], [7.264, 6.656, 18.937], [0.404, 2.087, 22.531], [2.154, 6.035, 22.904], [3.908, 3.559, 21.139], [2.154, 0.788, 22.904], [0.402, 0.84, 20.948], [5.394, 3.02, 15.642], [7.361, 0.524, 18.655], [7.401, 7.334, 22.538], [10.06, 3.405, 15.796], [2.103, 4.075, 17.409], [2.154, 9.922, 21.432], [2.668, 0.782, 15.651], [3.93, 6.633, 18.896], [4.696, 7.66, 16.972], [9.281, 10.032, 19.23], [2.474, 2.777, 12.574], [0.903, 0.081, 16.702], [3.912, 0.84, 20.95], [2.154, 8.478, 22.96], [5.55, 3.675, 17.746], [0.819, 2.66, 18.142], [7.402, 0.84, 20.951], [0.406, 3.56, 21.137], [5.651, 8.481, 22.966], [2.158, 4.674, 21.426], [9.154, 6.037, 22.906], [5.657, 3.234, 22.952], [3.971, 5.232, 17.25], [5.318, 9.181, 14.55], [1.378, 4.482, 11.69], [7.566, 8.068, 15.289], [3.344, 8.201, 13.088], [6.54, 0.66, 11.816], [9.304, 5.931, 15.278], [4.141, 5.988, 14.804], [8.06, 6.596, 15.872], [8.954, 7.654, 13.116], [7.44, 3.243, 17.007], [6.902, 2.145, 15.898], [4.448, 6.349, 16.232], [6.823, 0.618, 16.654], [4.109, 3.672, 14.13], [7.245, 6.048, 17.052], [9.72, 9.522, 14.997], [7.909, 10.07, 13.249], [9.648, 1.842, 14.092], [9.029, 8.688, 18.336]]}, "structure_after_r2SCAN": {"cell_angstrom": [10.5, 10.5, 28.0], "elements": "O O Si O O O O O O Si Si O Si Si Si O O O Si O O O Si O O O Si Si O O Si O O O Si O Si O O Si O O O O O Si O Si O Si Si O O Si Si Si O O O O O Si O O O O Si Si O O O O Hf O O Hf Hf O O Hf O O O Hf O O O O O O O O O Hf O O O Hf Hf O O Hf O Hf O O Hf O Hf O Hf O O O Hf O Hf Hf O O O O O Hf Hf O Hf Hf Hf Hf O O O O O O Hf O O O O Hf O O O O Ce O O Ce O O Be O O Be Be O Ce O O O Ce Be", "tags": "01111011100000101111101111100001011011100010001001100011011011101101010121122121111122211211222211222111122221212111122222112112111111221122222211111111111111111111", "positions_angstrom": [[4.499, 5.243, 7.858], [1.891, 2.14, 9.44], [8.506, 8.762, 13.99], [5.934, 7.411, 12.488], [3.711, 0.906, 13.676], [5.368, 9.921, 7.688], [6.837, 5.157, 11.57], [7.263, 7.359, 10.177], [9.718, 6.491, 10.587], [0.792, 3.009, 8.509], [7.914, 2.068, 6.234], [8.447, 5.785, 8.368], [2.76, 0.124, 5.494], [0.438, 2.083, 5.724], [8.652, 7.006, 9.44], [2.792, 8.955, 5.081], [0.97, 6.783, 12.436], [9.211, 8.475, 8.923], [10.15, 7.482, 11.849], [2.986, 5.2, 12.628], [0.731, 10.28, 9.186], [0.823, 3.657, 5.339], [2.078, 0.496, 9.768], [6.075, 0.962, 9.709], [8.9, 0.504, 10.046], [7.733, 2.778, 10.769], [10.476, 4.796, 14.792], [3.788, 9.513, 7.882], [1.086, 4.467, 7.79], [6.609, 2.054, 5.229], [2.963, 7.455, 5.911], [2.168, 0.392, 11.373], [4.731, 3.863, 5.604], [5.638, 2.849, 12.266], [4.321, 5.041, 9.453], [4.02, 1.155, 5.076], [0.451, 9.057, 15.88], [10.297, 8.982, 11.23], [5.16, 9.75, 11.793], [8.201, 5.135, 6.911], [9.337, 1.757, 5.481], [6.716, 5.608, 6.342], [10.045, 2.007, 11.806], [8.079, 3.522, 6.938], [2.84, 0.066, 7.113], [6.01, 0.874, 8.104], [5.394, 3.854, 9.829], [5.057, 2.26, 5.762], [9.622, 5.495, 6.14], [9.182, 2.084, 10.475], [6.381, 3.684, 11.093], [3.342, 8.028, 7.389], [1.396, 0.926, 5.034], [5.08, 5.308, 6.329], [2.389, 1.172, 12.739], [6.195, 6.599, 11.139], [7.493, 1.018, 7.425], [10.432, 4.196, 13.247], [1.667, 8.344, 15.108], [1.676, 6.366, 5.928], [2.801, 4.748, 9.893], [4.949, 8.628, 12.969], [9.954, 3.085, 9.423], [4.261, 6.503, 5.531], [3.325, 10.016, 9.366], [4.859, 6.362, 10.255], [0.707, 5.04, 6.278], [9.885, 9.678, 9.825], [0.707, 1.94, 7.306], [1.259, 0.778, 13.854], [5.08, 1.998, 7.375], [7.734, 1.962, 14.203], [9.257, 4.59, 21.196], [10.362, 8.23, 17.122], [5.666, 7.461, 19.206], [4.006, 2.003, 22.302], [7.506, 2.004, 22.304], [4.168, 0.011, 16.696], [5.755, 5.953, 22.676], [4.19, 0.854, 18.632], [5.692, 10.072, 19.044], [7.578, 8.834, 17.668], [0.425, 5.112, 17.322], [5.989, 9.125, 16.291], [0.502, 8.727, 20.92], [9.258, 3.148, 22.726], [4.005, 8.726, 20.917], [5.82, 4.894, 19.021], [9.093, 1.772, 18.366], [4.01, 6.004, 20.718], [1.552, 5.226, 15.051], [2.301, 0.046, 19.02], [7.5, 8.725, 20.918], [9.25, 9.839, 21.203], [7.504, 6.006, 20.718], [9.251, 0.704, 22.676], [2.34, 4.937, 19.044], [0.566, 6.555, 18.679], [5.753, 9.842, 21.206], [7.51, 3.476, 20.91], [2.255, 3.146, 22.719], [0.474, 0.754, 18.578], [6.025, 1.986, 18.615], [2.457, 6.837, 13.938], [9.021, 4.745, 19.081], [0.506, 6.007, 20.716], [5.758, 4.592, 21.195], [5.754, 0.708, 22.682], [0.502, 7.249, 22.306], [9.222, 7.359, 19.051], [4.004, 7.25, 22.306], [2.666, 2.672, 15.54], [9.25, 8.394, 22.73], [2.288, 7.519, 18.624], [9.361, 3.575, 17.559], [3.737, 2.696, 17.914], [7.348, 6.592, 18.726], [0.504, 2.003, 22.3], [2.254, 5.95, 22.672], [4.008, 3.474, 20.908], [2.254, 0.704, 22.673], [0.502, 0.756, 20.717], [5.455, 2.929, 15.423], [7.472, 0.449, 18.444], [7.5, 7.25, 22.307], [10.139, 3.346, 15.556], [2.196, 3.991, 17.236], [2.254, 9.838, 21.201], [2.758, 0.719, 15.491], [4.026, 6.545, 18.673], [4.734, 7.59, 16.752], [9.387, 9.954, 19.003], [2.454, 2.764, 12.478], [0.975, 0.039, 16.487], [4.012, 0.756, 20.719], [2.254, 8.393, 22.729], [5.661, 3.596, 17.517], [0.899, 2.582, 17.906], [7.501, 0.756, 20.72], [0.506, 3.476, 20.906], [5.751, 8.397, 22.735], [2.258, 4.59, 21.195], [9.254, 5.952, 22.674], [5.756, 3.15, 22.721], [4.068, 5.127, 16.989], [5.386, 9.232, 14.39], [1.397, 4.49, 11.568], [7.596, 8.001, 15.108], [3.422, 8.198, 12.921], [6.522, 0.696, 11.859], [9.354, 5.877, 15.102], [4.216, 5.966, 14.593], [8.091, 6.53, 15.674], [9.02, 7.601, 12.973], [7.544, 3.167, 16.726], [6.948, 2.056, 15.656], [4.548, 6.276, 16.028], [6.915, 0.561, 16.425], [4.1, 3.702, 14.02], [7.274, 5.966, 16.836], [9.755, 9.493, 14.81], [7.92, 9.972, 13.07], [9.687, 1.77, 13.982], [9.125, 8.615, 18.122]]}, "run_times": ["melt and quench of 2 cells with the learned potential PET-MAD, 64 runs (164 atoms): 2,115 to 5,025 s each on 4 vCPUs (AMD EPYC, Intel Xeon).", "r²SCAN relaxation, 128 runs (164 atoms): 393 to 2,494 s each on 16 vCPUs (AMD EPYC, Intel Xeon).", "HSE06 single point, 4 runs (164 atoms): 397 to 763 s each on 16 vCPUs (AMD EPYC)."]}